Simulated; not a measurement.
{"formula": "SeO2", "space_group": "P4_2/mbc", "property": "relaxed structure and ground state", "method": {"name": "r²SCAN+D3", "program": "dft", "in_general": "The crystal is relaxed with density functional theory in a plane-wave PAW code, using r²SCAN+D3, with spin. That is r²SCAN, a meta-GGA functional, with the D3(BJ) correction for dispersion forces. DFT starts from a learned potential's guess (PET-MAD or PET-OMat) where that lies near the starting structure, and from the starting structure too where the guess goes far. A few collinear magnetic orders are tried wherever a moment survives, and the relaxation keeps the starting symmetry unless such an order lowers it. All this is at 0 K, for perfectly ordered crystals, without zero-point energy, spin–orbit coupling or a Hubbard U. D3 adds an attraction between pairs of atoms, whose strength goes by their elements and their numbers of neighbours. It is used with Becke–Johnson damping and without its three-body term. D4 has one, but its pair terms differ too, since they depend on charges and have other fitted numbers. In the binding between layers, chains or molecules, that difference outweighed the triples in about half of 38 crystals that we compared. For some elements the pairs' strength can change abruptly with the number of neighbours, which put steps of up to 75 meV per atom in the energies of their measured crystals as we scaled the cells. Such steps turned up with Cr, Mn, Fe, Co, Ni, Ge, Mo, Tc, Ru, Pd, In, Sn, W, Re, Tl and Pb, though seldom with some of them."}, "values": {"volume_Å3_per_atom": 14.66, "density_g_per_cm3": 4.19, "formation_energy_eV_per_atom": -0.731, "band_gap_eV": 4.05, "least_direct_gap_eV": 4.32, "magnetic_order": "none"}, "structure": {"cell": {"a": 8.329, "c": 5.073}, "sites": [["Se", "8h", 0.135, 0.2077, 0], ["O", "8g", 0.3618, 0.8618, 0.25], ["O", "8h", 0.0574, 0.8268, 0]], "relaxed_in": "r²SCAN+D3", "starting_structure": "a measured one from the Crystallography Open Database", "before_relaxation": {"space_group": "P4_2/mbc", "cell": {"a": 8.362, "c": 5.061}, "sites": [["Se", "8h", 0.1337, 0.2102, 0], ["O", "8g", 0.362, 0.862, 0.25], ["O", "8h", 0.0571, 0.8249, 0]]}}, "measured": ["Measured at 286 K: a = 8.362 Å and c = 5.061 Å (Ståhl et al., Zeitschrift für Kristallographie 202, 99, 1992; COD 9008418). The relaxed volume is 0.6% smaller. In the measured cell, the relaxed fractional coordinates put every atom within 0.03 Å of its measured place."], "notes_on_the_results": {"notes": ["Relaxed SeO₂: space group P4_2/mbc, 24 atoms in the primitive cell, 14.66 Å³ per atom, 4.19 g/cm³", "Neighbours: Se has 3 O (1 at 1.63 and 2 at 1.80 Å) [SeO₃ trigonal pyramid]. O1 has 2 Se at 1.80 Å (121° apart). O2 has 1 Se at 1.63 Å.", "The strongest bonds, judged by their lengths, form chains, and the shortest contact between those is Se–O at 2.75 Å.", "Formation energy: −0.731 eV per atom, from trigonal Se (space group P3_121) and O₂ molecules.", "Magnetism: no moments survive from a start with parallel spins.", "Band gap (r²SCAN+D3): 4.05 eV, indirect, from Z to M. The least direct gap is 4.32 eV, at Z."]}, "run_times": {"this_calculation": ["r²SCAN+D3 single point (24 atoms, 24 k-points, spin-polarised): 16 s on 4 vCPUs (AMD EPYC).", "r²SCAN+D3 relaxation (24 atoms, 24 k-points, 9 steps): 32 s on 4 vCPUs (AMD EPYC).", "r²SCAN+D3 relaxation (24 atoms, 128 k-points, 2 steps): 9 s on 16 vCPUs (AMD EPYC).", "r²SCAN+D3 single point with band energies (24 atoms, 24 k-points, bands at 38 k-points): 8 s on 16 vCPUs (AMD EPYC).", "r²SCAN+D3 single point with band energies (24 atoms, 24 k-points, bands at 18 k-points): 14 s on 4 vCPUs (AMD EPYC).", "s-dftd3, D3 dispersion energies at several volumes (24 atoms): 1 s on 4 vCPUs (AMD EPYC).", "Together these used 8.7 vCPU-minutes."]}}